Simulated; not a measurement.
{"material": "amorphous Si₅₇B₄₃ oxynitride with 17% N", "nominal_atomic_percent": {"B": 16.26, "N": 10.57, "O": 51.62, "Si": 21.55}, "how_its_cells_were_made": "The learned potential PET-MAD-S 1.6 cooled 6 melts of about 100 atoms (starting temperature 4000 to 4400 K) at 110 to 120 K/ps, with its pressure corrected to DFT's, to 45% of their starting temperature, and then to 300 K in a few ps. VASP, in r²SCAN+rVV10 without spin, then relaxed each glass's atoms and volume at 0 K. Springs kept the hot anions from pairing. So fast a quench leaves more disorder than a real glass has, and the composition may really crystallise or unmix.", "cell": "Number 4 of 6. One cell's values scatter about the glass's.", "atoms_in_the_cell": {"B": 16, "N": 10, "O": 51, "Si": 21}, "structure": {"method": "A learned potential's quench, last relaxed in r²SCAN+rVV10 by our DFT code.", "cubic_cell_side_angstrom": 11.05, "positions_angstrom": {"B": [[7.83, 6.12, 3.26], [0.28, 2.05, 2.17], [8.38, 4.84, 5.32], [0.69, 2.02, 5.58], [8.59, 0.7, 7.61], [5.69, 5.99, 10.29], [0.25, 8.27, 7.19], [4.15, 1.35, 10.77], [6.41, 3.24, 8.6], [9.97, 0.46, 3.39], [8.62, 7.41, 5.03], [4.96, 8.55, 2.27], [0.28, 5.96, 1.22], [9.0, 1.9, 1.86], [9.12, 7.76, 8.64], [6.81, 8.07, 6.78]], "N": [[3.66, 0.04, 10.5], [8.26, 7.17, 2.28], [4.7, 9.87, 1.7], [8.97, 4.6, 6.64], [3.61, 2.64, 10.66], [3.95, 4.01, 5.81], [1.59, 7.77, 7.32], [0.16, 0.64, 2.61], [8.24, 6.06, 4.62], [1.08, 0.65, 5.8]], "O": [[2.16, 4.91, 3.8], [5.51, 1.06, 0.28], [7.96, 8.1, 6.0], [8.22, 1.92, 7.07], [5.79, 7.17, 6.7], [10.15, 2.64, 1.74], [2.97, 9.91, 6.4], [8.6, 8.79, 9.41], [4.04, 8.53, 8.28], [10.42, 9.21, 2.05], [1.01, 3.64, 10.22], [9.88, 10.82, 4.55], [1.52, 5.28, 6.27], [4.59, 5.22, 10.59], [3.65, 4.15, 1.85], [3.53, 6.03, 7.86], [9.71, 0.05, 7.19], [8.24, 3.56, 4.74], [3.39, 0.03, 4.16], [5.65, 6.85, 9.26], [7.81, 0.17, 8.61], [1.85, 9.85, 8.87], [3.69, 1.35, 6.5], [8.39, 6.61, 8.51], [9.59, 8.03, 4.28], [5.62, 7.58, 1.61], [1.06, 10.4, 0.3], [8.06, 1.9, 0.87], [1.43, 2.77, 2.23], [6.67, 9.09, 7.69], [6.82, 5.41, 2.67], [0.06, 9.21, 6.23], [6.27, 9.81, 10.29], [5.91, 3.44, 0.88], [10.9, 6.7, 2.27], [9.7, 4.4, 9.18], [10.31, 7.86, 8.01], [1.57, 2.91, 5.15], [1.45, 5.28, 1.32], [5.33, 2.81, 7.93], [0.99, 5.71, 8.8], [6.9, 2.48, 9.65], [1.99, 9.58, 2.55], [4.26, 8.49, 3.46], [1.52, 1.26, 9.61], [6.83, 5.99, 0.01], [10.67, 5.85, 0.02], [10.4, 2.32, 5.7], [7.04, 4.45, 8.42], [2.73, 3.14, 8.15], [8.83, 1.05, 2.91]], "Si": [[7.34, 9.72, 9.01], [9.8, 7.83, 2.67], [3.48, 9.91, 3.06], [6.87, 6.58, 1.49], [2.79, 0.3, 5.7], [2.63, 9.04, 7.69], [2.43, 4.31, 5.29], [2.13, 4.26, 2.35], [1.98, 10.86, 10.1], [2.2, 2.73, 9.6], [10.71, 10.73, 5.95], [0.07, 4.89, 9.82], [8.55, 5.03, 8.21], [1.93, 6.13, 7.56], [4.42, 3.91, 0.48], [6.72, 2.28, 0.15], [5.08, 10.42, 0.15], [3.96, 2.91, 7.0], [4.74, 7.1, 7.97], [9.0, 2.96, 6.08], [0.66, 10.22, 1.87]]}}, "density": {"method": "The volume that VASP's r²SCAN+rVV10 gave after the learned potential's quench.", "known_error": "It was 4% from the measured density (root mean square) in 45 oxide glasses and dense films.", "g_per_cm3": 2.12}, "thermal_conductivity": {"method": "Calculated by the harmonic theory of Allen and Feldman, in r²SCAN+rVV10 without spin, by our plane-wave PAW DFT code. That relaxed the cell's atoms again at its volume, to 0.003 eV/Å, and found its force constants by perturbation theory, at 500 eV and Γ. They were interpolated to 4×4×4 wavevectors, with the long-ranged forces of the Born charges. A mode's diffusivity sums its couplings to the others by the heat flux, and we gave that sum's delta function a Gaussian's standard deviation of 1.9 meV, which is four spacings of the lower half of the modes. The modes have Bose–Einstein statistics, and the structure is frozen at every temperature. Anharmonicity, the long free paths of sound waves, any electrons' heat and a film's interfaces are left out.", "known_error": "It usually reads low, and it failed its check on films. For about 55 bulk oxide glasses at room temperature, it gave a median 0.8 of the measured value, and 0.65 to 1.1 for eight in ten. About a quarter of those were measured as diffusivities, which we multiplied by our own heat capacities. For 19 oxide and nitride films the median was 0.8 too, but that range was 0.5 to 1.6, and it predicted the changes between one laboratory's films no better than assuming none. In–Zn and In–Ga–Zn oxides read 0.45 to 0.75, and no oxide of Hf or Zr could be checked. Other temperatures are nearly unchecked, and the cold values can be much lower still, as Si₃N₄'s was at 100 K.", "at_300_k_w_per_m_k": 0.857, "along_x_y_and_z_at_300_k_w_per_m_k": [0.846, 0.881, 0.845], "by_temperature_w_per_m_k": {"100 K": 0.415, "150 K": 0.581, "200 K": 0.701, "250 K": 0.789, "300 K": 0.857, "400 K": 0.953, "500 K": 1.02, "600 K": 1.06}}, "dielectric_response": {"method": "Perturbation theory in r²SCAN+rVV10 by our DFT code, on a shifted 2×2×2 mesh, with the ions' part from the harmonic modes at Γ. One soft mode can dominate that part in a cell.", "known_error": "These weren't themselves checked against measurements. In 356 oxide cells both constants were a median 2% above those of a method in VASP, whose static constant erred by about 25% against measured oxides. That one was 1.6 to 1.8 times too high for five of nine films with much La or Zr, and only 0.4 to 0.6 of the four highest measured constants, those of Nb₂O₅, SrTa₂O₆, LaLuO₃ and a bismuth borate.", "electronic_dielectric_constant": 2.32, "static_dielectric_constant": 3.96, "mean_born_charges_e": {"B": 2.13, "N": -1.84, "O": -1.65, "Si": 3.25}}, "run_times": ["r²SCAN+rVV10 relaxation, perturbation theory with a field and Allen–Feldman sums in our DFT code (98 atoms): 370 s on 16 vCPUs (AMD EPYC)."]}